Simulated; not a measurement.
{"formula": "CeAcBeN3", "space_group": "P2_1/m", "property": "elastic stiffness", "method": {"name": "r²SCAN, from the stresses under small strains with the atoms relaxed, at 0 K", "program": "dft", "known_error": "In our tests of r²SCAN on semiconductors and insulators without moments, the bulk modulus was typically 6% from the measured one (167 crystals), and the shear modulus 4%, mostly too high (57)."}, "notes": ["The values leave out spin–orbit coupling.", "The remaining notes are on the crystal's structure and ground state.", "The gap in r²SCAN is typically 20 to 30% too narrow, by our tests."], "caution": "Some of these results are doubtful; see the notes after them.", "values": {"bulk_modulus_GPa": null, "shear_modulus_GPa": null, "young_modulus_GPa": null, "poisson_ratio": null, "elastically_stable": null, "elastic_constants_GPa": null, "density_g_per_cm3": 7.54}, "structure": {"cell": {"a": 7.15, "b": 3.502, "c": 7.527, "beta": 102.16}, "sites": [["Ce", "2e", 0.1831, 0.25, 0.1585], ["Be", "2e", 0.604, 0.25, 0.5692], ["Ac", "2e", 0.2232, 0.25, 0.6798], ["N", "2e", 0.4857, 0.25, 0.3515], ["N", "2e", 0.8455, 0.25, 0.625], ["N", "2e", 0.8494, 0.25, 0.0697]], "relaxed_in": "r²SCAN", "starting_structure": "a calculated one from the Alexandria database"}, "ground_state": {"method": "r²SCAN", "program": "dft", "energy_above_hull_meV_per_atom": 0, "magnetic_order": "none"}, "notes_on_the_results": {"notes": ["A strain of about 1% moves atoms by up to 0.24 Å, and that cell ends about 7 meV per atom below the relaxed crystal. So the crystal is unstable, or only a small barrier keeps it from a lower structure, and there are no reliable elastic constants. Atoms of the site Be move furthest, one of them roughly along b, under the strain ε₂ = +1%, ε₄ = −1.5% (x along a and y in the plane of a and b).", "A linear fit to the stresses all the same gives, in GPa, C₁₁ = 215, C₁₂ = 70.0, C₁₃ = 110, C₂₂ = 139, C₂₃ = 70.4, C₃₃ = 236, C₄₄ = 38.3, C₅₅ = 65.6, C₆₆ = −112, C₁₅ = 5.4, C₂₅ = 30.9, C₃₅ = 26.5, C₄₆ = 101 (atoms relaxed under strains of about 1%, x along a and y in the plane of a and b). By those the crystal would be mechanically unstable, but such a fit can't show that it is. These numbers may be far off, and don't count as results.", "That fit includes the lower structure's stress, so its numbers aren't this crystal's."]}, "run_times": {"this_property": ["r²SCAN relaxation in a fixed cell for the elastic constants, 8 runs (12 atoms, 100 k-points): from 45 s (7 steps) to 4.3 min (19 steps) on 16 vCPUs (Intel Xeon), summing to 16 min."]}}